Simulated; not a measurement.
{"formula": "Y2Ti4Co3N3", "space_group": "C2/c", "property": "electric field gradients and quadrupole couplings", "method": {"name": "r²SCAN", "program": "dft", "known_error": "In our tests on 74 crystals, none a known magnet or with a U, 83 quadrupole couplings lay typically 10% from the measured ones, but small ones can be far off, and in four salts with nearly degenerate d orbitals Fe's Mössbauer splittings were mostly 1.6 to 3 times too large."}, "notes": ["The gradients are for atoms at rest. Vzz is the tensor's principal value of largest size. A coupling is the size of eQVzz/h, for the isotope's tabulated quadrupole moment Q (Stone, IAEA, INDC(NDS)-0833, 2021). A site's number counts its element's sites in the structure's order.", "The gradients are those of the magnetic state, whose order, uneven filling of the orbitals or slight distortion can give a site a gradient or an asymmetry that the structure's symmetry forbids. Where it makes a site's atoms differ, the largest is given. An NQR line leaves out the hyperfine field of that order, which would split it.", "The remaining notes are on the crystal's structure and ground state.", "r²SCAN can give a metal moments that are too large, or that the real one lacks, and can choose the wrong order.", "r²SCAN puts the magnetic metals Cr, Fe and Co too low in energy beside many of their compounds, so this crystal's energy above the hull may be too high."], "caution": "Some of these results are doubtful; see the notes after them.", "values": {"sites": {"Y": {"Vzz_1e21_V_per_m2": 3.18, "asymmetry": 0.46}, "Ti1": {"Vzz_1e21_V_per_m2": -2.16, "asymmetry": 0.12, "isotope": "49Ti", "quadrupole_coupling_size_MHz": 12.9, "highest_NQR_line_MHz": 2.76}, "Ti2": {"Vzz_1e21_V_per_m2": -2.33, "asymmetry": 0.1, "isotope": "49Ti", "quadrupole_coupling_size_MHz": 13.9, "highest_NQR_line_MHz": 2.98}, "Co1": {"Vzz_1e21_V_per_m2": 2.24, "asymmetry": 0.66, "Vzz_axis": "along b", "isotope": "59Co", "quadrupole_coupling_size_MHz": 22.7, "highest_NQR_line_MHz": 4.65}, "Co2": {"Vzz_1e21_V_per_m2": 2.13, "asymmetry": 0.51, "Vzz_axis": "at 80° to its shortest bond (to Ti)", "isotope": "59Co", "quadrupole_coupling_size_MHz": 21.6, "highest_NQR_line_MHz": 4.51}, "N1": {"Vzz_1e21_V_per_m2": 0.58, "asymmetry": 0.23, "isotope": "14N", "quadrupole_coupling_size_MHz": 0.287, "highest_NQR_line_MHz": 0.232}, "N2": {"Vzz_1e21_V_per_m2": 0.57, "asymmetry": 0.55, "isotope": "14N", "quadrupole_coupling_size_MHz": 0.28, "highest_NQR_line_MHz": 0.249}}}, "structure": {"cell": {"a": 9.209, "b": 5.348, "c": 13.293, "beta": 103.7}, "sites": [["Y", "8f", 0.04, 0.0823, 0.8778], ["Ti", "8f", 0.1126, 0.4104, 0.0871], ["Ti", "8f", 0.2237, 0.4189, 0.4127], ["Co", "4e", 0, 0.4201, 0.25], ["Co", "8f", 0.2489, 0.1652, 0.2502], ["N", "4c", 0.25, 0.25, 0], ["N", "8f", 0.0874, 0.2626, 0.4998]], "relaxed_in": "r²SCAN", "starting_structure": "a calculated one from the Open Quantum Materials Database"}, "ground_state": {"method": "r²SCAN", "program": "dft", "energy_above_hull_meV_per_atom": 138, "magnetic_order": "antiferromagnetic"}, "notes_on_the_results": {"notes": ["By Löwdin's projections, Co1's d orbitals hold 7.78 electrons, and dxy + dx²−y² − (dxz + dyz)/2 − dz² is +0.04, with z along the axis of Vzz; Co2's d orbitals hold 7.79 electrons, and dxy + dx²−y² − (dxz + dyz)/2 − dz² is +0.03, with z along the axis of Vzz. These counts move charge from anions to cations, so they compare only between sites with like neighbours, and to about 0.03 electron. A positive imbalance makes Vzz more positive, but uneven p orbitals, which aren't counted, often outweigh it.", "At Y, Ti1, Ti2, N1 and N2, a coarser mesh of k-points may change the gradient by up to a quarter, or by 0.04 × 10²¹ V/m² where it is small."]}, "run_times": {"this_property": ["r²SCAN single point with electric field gradients, 2 runs (24 atoms, spin-polarised): 7.8 min (300 k-points) and 16 min (576 k-points) on 16 vCPUs (Intel Xeon).", "r²SCAN single point (24 atoms, 300 k-points, spin-polarised): 8.4 min on 16 vCPUs (Intel Xeon).", "Together these used 8.5 vCPU-hours."]}}